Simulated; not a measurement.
{"formula": "NbV4Ir5", "space_group": "P4/mmm", "property": "Bader charges", "method": {"name": "r²SCAN, with Bader's analysis of the density", "program": "our DFT code", "known_error": "In our tests on over 100 crystals, our DFT code's and VASP's mean charges of an element differed by 0.01 e in the median, and by about 0.3 e at most, in perchlorates, where our DFT code's match a calculation with all the electrons."}, "notes": ["A Bader charge is not an oxidation state: in a salt it's usually smaller, and in an alloy it also counts how the atoms share the space.", "Our own script averages the atoms' charges, and gives any maximum of the density on a bond between two like atoms of a non-metal or metalloid to those atoms.", "Electrons between the atoms, as in an electride, count as an atom's unless the density has a maximum there.", "The values leave out spin–orbit coupling.", "The remaining notes are on the crystal's structure and ground state.", "r²SCAN can give a metal moments that are too large, or that the real one lacks, and can choose the wrong order."], "caution": "The crystal's structure or ground state is in some doubt; see the notes after the results.", "structure": {"cell": {"a": 2.782, "c": 18.286}, "sites": [["Nb", "1a", 0, 0, 0], ["V", "2g", 0, 0, 0.2053], ["V", "2g", 0, 0, 0.4018], ["Ir", "1d", 0.5, 0.5, 0.5], ["Ir", "2h", 0.5, 0.5, 0.112], ["Ir", "2h", 0.5, 0.5, 0.3038]], "relaxed_in": "r²SCAN", "starting_structure": "a calculated one from the Alexandria database"}, "values": {"mean_charges_e": {"Nb": 1.14, "V": 1.23, "Ir": -1.21}, "mean_basin_volumes_Å3": {"Nb": 12.8, "V": 9.0, "Ir": 18.5}}, "ground_state": {"method": "r²SCAN", "program": "our DFT code", "energy_above_hull_meV_per_atom": 50, "magnetic_order": "antiferromagnetic"}, "notes_on_the_results": {"notes": ["The remaining notes are on the crystal's structure and ground state.", "In its magnetic order, a distortion shifts atoms by up to 0.03 Å, which is averaged out in the structure that is given."]}, "run_times": {"this_property": ["Our DFT code, r²SCAN single point with Bader charges (40 atoms, 256 k-points, spin-polarised): 8.7 min on 16 vCPUs (AMD EPYC)."]}}